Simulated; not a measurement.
{"formula": "LaNiAuAl5", "space_group": "Imm2", "property": "orbital make-up of the electronic states", "method": {"name": "r²SCAN, with Löwdin's projections of the states", "program": "our DFT code", "known_error": "In our tests on 61 crystals, our DFT code and VASP agreed within 0.05 eV on a centre and 1 point on a share nine times in ten, but another choice of orbitals often changes a share by 10 to 60% of itself, and typically moves a centre by 0.1 eV, or by 0.3 for an early metal's d and 0.7 for a metal's p."}, "notes": ["Our DFT code projects the states on free atoms' orbitals, made orthogonal by Löwdin's method, and our own script averages over energy, so counts and shares are approximate.", "A shell's centre is the mean energy of the middle 80% of its filled states, over all its element's atoms, and its marks are the means around their 10% and 90% points. Its count includes its share of the bonds, so a formally empty shell has one too.", "Energies are from the Fermi level, and states are counted down to −12 eV, or −17 for La 5d and Al 3p. A shell may have gaps between its marks, so its centre is a mean and needn't be a level. Weight in a distant band can pull a mark far out, and the centre too.", "Densities of states are of both spins, and are converged to about 5%, except beside narrow peaks and in dips. Those at the Fermi level are averaged over about 0.1 eV, so beside a steep edge they take in its tail.", "The rest of the states lies in shells that aren't named, such as most elements' outer s, or in no orbital, as between the atoms. Most metals' empty p shells aren't projected on, so their neighbours' counts and shares take in part of that weight.", "The d shell of La is wide enough to take in part of the neighbours' states, so its weight in the filled states and at the Fermi level can be too high.", "The f shell of La is empty in the free atom, so its count is mixed in from other states, and its weight in the filled states and at the Fermi level depends much on the projection.", "These states are calculated without spin–orbit coupling, which would split Au 5d."], "values": {"filled_shells": {"La 5d": {"electrons_per_atom": 2.2, "centre_eV": -2.59, "lower_mark_eV": -6.4, "upper_mark_eV": -0.5}, "La 4f": {"electrons_per_atom": 0.2, "centre_eV": -1.6, "lower_mark_eV": -4.7, "upper_mark_eV": -0.2}, "Ni 3d": {"electrons_per_atom": 8.9, "centre_eV": -2.47, "lower_mark_eV": -3.5, "upper_mark_eV": -1.4}, "Au 5d": {"electrons_per_atom": 9.5, "centre_eV": -6.49, "lower_mark_eV": -7.3, "upper_mark_eV": -4.7}, "Al 3p": {"electrons_per_atom": 2.2, "centre_eV": -3.75, "lower_mark_eV": -8.0, "upper_mark_eV": -0.9}}, "states_at_the_fermi_level_per_eV_per_atom": 0.29, "mean_states_per_eV_per_atom_in_ranges_from_the_fermi_level": {"−1.5 to 0 eV": 0.39, "−0.3 to 0 eV": 0.3, "0 to 0.3 eV": 0.28, "0 to 1.5 eV": 0.38}, "shares_at_the_fermi_level_percent": {"Al 3p": 46, "La 5d": 20, "Ni 3d": 12, "La 4f": 4, "Au 5d": 3, "the rest": 16}, "states_at_the_fermi_level_per_eV_per_atom_of_its_element": {"La 5d": 0.46, "La 4f": 0.099, "Ni 3d": 0.27, "Au 5d": 0.064, "Al 3p": 0.21}}, "structure": {"cell": {"a": 4.093, "b": 7.239, "c": 9.805}, "sites": [["La", "2a", 0, 0, 0], ["Ni", "2b", 0, 0.5, 0.2473], ["Au", "2b", 0, 0.5, 0.7638], ["Al", "2b", 0, 0.5, 0.0159], ["Al", "4d", 0, 0.1786, 0.6625], ["Al", "4d", 0, 0.199, 0.3556]], "relaxed_in": "r²SCAN", "starting_structure": "a calculated one from the Open Quantum Materials Database"}, "ground_state": {"method": "r²SCAN", "program": "our DFT code", "energy_above_hull_meV_per_atom": 56, "magnetic_order": "none"}, "notes_on_the_results": {"notes": ["Within 1.5 eV of the Fermi level the density of states, per eV and atom and averaged over about 0.1 eV, is highest (0.74) at the upper end of that range. Within 1.5 eV of the Fermi level it is lowest (0.22) at +0.65 eV."]}, "run_times": {"this_property": ["Our DFT code, r²SCAN single point with density of states (8 atoms, 10×10×10 k-mesh, 18×18×18 k-mesh for the density of states): 52 s on 16 vCPUs (AMD EPYC)."]}}